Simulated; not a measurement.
{"formula": "CoPt2O6", "space_group": "P-31m", "property": "phonon spectrum", "method": {"name": "harmonic phonons by finite displacements in r²SCAN+U", "program": "The DFT code for the forces and phonopy 4.13 for the interpolation, with our own scripts for the force constants and sums", "known_error": "In our tests on crystals that r²SCAN makes magnetic metals, the highest optical frequency at Γ, without any longitudinal shift, was typically 4% from the measured one and at worst 19% (12 crystals), but it gave a stable ferromagnet (hcp Co) a large imaginary mode in two programs."}, "notes": ["The force constants are from frozen waves at 4 distinct wavevectors, on a superlattice that is at least 8 Å across.", "The electrons are smeared by 0.15 eV, which weakens any anomaly that comes from the Fermi surface.", "On a superlattice under 10 Å across the displacements may be off by 5% or more, since it has few of the long waves on which they rest.", "The sums over the modes are given whether or not the crystal survives to each temperature, and leave out anharmonicity, thermal expansion, the electrons' part and the spins' part.", "The k-points can move a metal's low modes far: in our tests a denser mesh raised one by half in one metal, and made a large imaginary one real in another.", "An instability that the Fermi surface causes between the calculated wavevectors could be missed, as could a weak one to a uniform strain.", "The Debye temperature is that of a Debye spectrum with the same mean frequency, and can lie far from the usual one, which rests on the sound waves.", "The dispersion's lines are in the reciprocal axes of the conventional cell, and run from Γ up to the wave that doubles the primitive cell. A point with * is interpolated, which is least sure for the lowest branches, and can make a real mode imaginary. On a superlattice under 10 Å across, a low mode with * can be off by half or more, as one was in our test of HfVGe.", "The values leave out spin–orbit coupling.", "The remaining notes are on the crystal's structure and ground state.", "r²SCAN+U can choose the wrong magnetic order, or give one to a crystal that really has none."], "caution": "Some of these results are doubtful; see the notes after them.", "structure": {"cell": {"a": 5.16, "c": 4.184}, "sites": [["Co", "1a", 0, 0, 0], ["Pt", "2d", "1/3", "2/3", 0.5], ["O", "6k", 0.3447, 0, 0.2519]], "relaxed_in": "r²SCAN+U (U = 2.3 eV on Co)", "starting_structure": "a calculated one from the Alexandria database"}, "values": {"has_imaginary_modes": false, "highest_frequency_cm-1": 631, "optical_frequencies_at_gamma_cm-1": [171, 183, 218, 218, 240, 240, 268, 303, 303, 323, 323, 397, 524, 551, 551, 556, 562, 562, 583, 583, 594, 594, 610, 631], "frequencies_at_zone_boundary_cm-1": {"A": [71, 71, 117, 176, 177, 189, 189, 236, 236, 289, 289, 295, 354, 354, 367, 544, 544, 559, 559, 563, 593, 598, 598, 601, 603, 603, 615], "M": [91, 101, 116, 160, 162, 176, 183, 210, 248, 288, 291, 308, 350, 364, 385, 536, 547, 571, 573, 576, 578, 579, 593, 603, 606, 608, 623], "L": [92, 108, 128, 142, 160, 194, 195, 198, 207, 275, 293, 324, 331, 358, 408, 543, 544, 547, 558, 573, 579, 589, 596, 605, 608, 612, 628]}, "dispersion_cm-1": {"(ζ, 0, 0)": {"ζ = 0": [0, 0, 0, 171, 183, 218, 218, 240, 240, 268, 303, 303, 323, 323, 397, 524, 551, 551, 556, 562, 562, 583, 583, 594, 594, 610, 631], "ζ = 1/4*": [49, 62, 104, 155, 179, 188, 193, 236, 242, 279, 297, 306, 340, 343, 393, 536, 546, 559, 561, 571, 576, 581, 581, 601, 601, 611, 627], "ζ = 1/2": [91, 101, 116, 160, 162, 176, 183, 210, 248, 288, 291, 308, 350, 364, 385, 536, 547, 571, 573, 576, 578, 579, 593, 603, 606, 608, 623]}, "(ζ, ζ, 0)": {"ζ = 0": [0, 0, 0, 171, 183, 218, 218, 240, 240, 268, 303, 303, 323, 323, 397, 524, 551, 551, 556, 562, 562, 583, 583, 594, 594, 610, 631], "ζ = 1/3*": [111, 111, 116, 143, 143, 167, 218, 221, 221, 288, 307, 307, 354, 354, 386, 545, 545, 565, 565, 570, 581, 585, 597, 597, 613, 619, 619], "ζ = 1/2": [91, 101, 116, 160, 162, 176, 183, 210, 248, 288, 291, 308, 350, 364, 385, 536, 547, 571, 573, 576, 578, 579, 593, 603, 606, 608, 623]}, "(0, 0, ζ)": {"ζ = 0": [0, 0, 0, 171, 183, 218, 218, 240, 240, 268, 303, 303, 323, 323, 397, 524, 551, 551, 556, 562, 562, 583, 583, 594, 594, 610, 631], "ζ = 1/4*": [49, 49, 79, 174, 182, 202, 202, 239, 239, 280, 293, 293, 343, 343, 383, 541, 547, 547, 563, 563, 575, 586, 586, 601, 601, 605, 627], "ζ = 1/2": [71, 71, 117, 176, 177, 189, 189, 236, 236, 289, 289, 295, 354, 354, 367, 544, 544, 559, 559, 563, 593, 598, 598, 601, 603, 603, 615]}}, "density_of_states": {"bin_width_cm-1": 40, "percent_of_modes": [0, 2, 7, 6, 10, 7, 3, 9, 8, 3, 1, 0, 0, 12, 18, 14]}, "mean_frequency_cm-1": 385, "mean_frequency_by_element_cm-1": {"Co": 196, "Pt": 198, "O": 478}, "debye_temperature_of_the_mean_frequency_K": 738, "widest_gap_cm-1": 102, "branch_groups": [{"branches": 9, "range_cm-1": [0, 248], "kinetic_energy_percent": {"Pt": 55, "Co": 32, "O": 14}}, {"branches": 6, "range_cm-1": [262, 422], "kinetic_energy_percent": {"O": 89}}, {"branches": 12, "range_cm-1": [524, 631], "kinetic_energy_percent": {"O": 95}}], "zero_point_energy_meV_per_atom": 71.5, "vibrational_free_energy_meV_per_atom": {"50 K": 71, "100 K": 70, "200 K": 62, "298 K": 48, "600 K": -32, "1000 K": -193}, "vibrational_entropy_J_per_K_mol_atoms": {"50 K": 1.0, "100 K": 4.1, "200 K": 11.1, "298 K": 17.6, "600 K": 32.3, "1000 K": 44.4}, "isochoric_heat_capacity_J_per_K_mol_atoms": {"50 K": 2.4, "100 K": 6.8, "200 K": 14.0, "298 K": 18.4, "600 K": 22.9, "1000 K": 24.2}, "isochoric_specific_heat_at_298_K_J_per_g_K": 0.303, "mean_on_site_force_constant_N_per_m": {"Co": 142, "Pt": 670, "O": 236}, "rms_displacement_along_one_axis_at_298_K_Å": {"Co": 0.068, "Pt": 0.053, "O": 0.073}, "rms_displacement_along_one_axis_at_0_K_Å": {"Co": 0.04, "Pt": 0.025, "O": 0.052}, "rms_displacement_by_axis_at_298_K_Å": {"Co": {"c": 0.074, "perpendicular to c": 0.065}, "Pt": {"c": 0.057, "perpendicular to c": 0.051}, "O": {"c": 0.077, "perpendicular to c": 0.072}}}, "ground_state": {"method": "r²SCAN+U", "program": "dft", "energy_above_hull_meV_per_atom": 99, "magnetic_order": "ferromagnetic"}, "notes_on_the_results": {"notes": ["The zone's boundary is listed only where a wave doubles the cell. The softest mode there has 84% of its kinetic energy on Pt and 16% on O, and moves the atoms mostly perpendicular to c. Pt moves furthest.", "It's calculated as a metal, without LO–TO splitting, so if the real crystal has a gap, the top of each band of modes may be too low.", "The forces are those of its calculated ferromagnetic order at 0 K.", "The remaining notes are on the crystal's structure and ground state.", "The crystal comes out as a metal with its U, which suits insulators: a U favours moments, and an order of charges or orbitals that would open a gap can be missed.", "Spin–orbit coupling takes the ground state's density of states at the Fermi level from 0.19 to 0.28 per eV per atom."]}, "run_times": {"this_property": ["r²SCAN+U single point (9 atoms, 768 k-points, spin-polarised): 34 s on 4 vCPUs (AMD EPYC).", "r²SCAN+U single point, 28 runs (spin-polarised): from 25 s (9 atoms, 768 k-points) to 2.0 min (18 atoms, 384 k-points) on 16 vCPUs, summing to 35 min.", "phonopy, phonon spectrum and thermal properties from given force constants (9 atoms): 2 s on 4 vCPUs (AMD EPYC).", "phonopy, phonon density of states from given force constants (9 atoms): 2 s on 4 vCPUs (AMD EPYC).", "phonopy, phonon dispersion from given force constants (9 atoms): 2 s on 4 vCPUs (AMD EPYC).", "Together these used 9.3 vCPU-hours."]}}